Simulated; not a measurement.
{"formula": "RbScIn2Cl6", "space_group": "R-3", "property": "refractive index and optical absorption", "method": {"name": "r²SCAN+rVV10 by independent particles, moved to HSE06's gap, without excitons, local fields, phonons or spin–orbit coupling", "program": "dft", "known_error": "In our tests on 54 crystals with direct gaps over 1.2 eV, it missed the refractive index measured below the gap by 3% on average, while Abbe numbers were about a quarter too high, and absorption near the edge was often only half the measured."}, "notes": ["The onsets rest on HSE06's gap, which is too narrow in such halides, and leave out excitons, which lower a real edge and so take back part of that error. In our tests on five, that gap lay from 1.5 eV under the measured edge of absorption to 0.3 above it.", "The remaining notes are on the crystal's structure and ground state.", "The gap of a halide in r²SCAN+rVV10 is typically 25 to 35% too narrow, by our tests."], "caution": "The crystal's structure or ground state is in some doubt; see the notes after the results.", "structure": {"cell": {"a": 8.134, "c": 15.987}, "sites": [["Rb", "3a", 0, 0, 0], ["Sc", "3b", 0, 0, 0.5], ["In", "6c", 0, 0, 0.2664], ["Cl", "18f", 0.0315, 0.2596, 0.5926]], "relaxed_in": "r²SCAN+rVV10", "starting_structure": "a calculated one from the Alexandria database"}, "values": {"refractive_index_at_long_wavelengths": 1.88, "electronic_permittivity": 3.53, "refractive_index_at_589_nm": 1.94, "refractive_index_at_589_nm_by_polarisation": {"across c": 1.93, "along c": 1.96}, "birefringence_at_long_wavelengths": 0.029, "birefringence_at_589_nm": 0.033, "abbe_number": 20, "onset_of_direct_absorption_at_1_per_μm_eV": 4.19, "onset_above_band_gap_eV": 0.1, "onset_of_direct_absorption_at_10_per_μm_eV": 4.27, "direct_absorption_at_589_nm_per_μm": 0, "efficiency_of_an_ideal_solar_cell_0.5_μm_thick_by_direct_absorption_percent": 0.0}, "ground_state": {"method": "r²SCAN+rVV10", "program": "dft", "energy_above_hull_meV_per_atom": 32, "magnetic_order": "none"}, "notes_on_the_results": {"notes": ["Every transition is moved up by 0.82 eV, which makes the least direct gap 4.18 eV, as in HSE06. The band gap in HSE06 is 4.09 eV, and without phonons nothing is absorbed between the two.", "The transition across r²SCAN+rVV10's least direct gap, at Γ, is weak: its Kane energy 2|p|²/m is 0.59 eV, as a mean over polarisations (0.89 across c and 0.00 along c). That is summed over the 2 transitions within about 0.03 eV of the lowest. The first transition at that point whose mean Kane energy is 1 eV or more lies 1.34 eV higher. But absorption is strong just above that gap, so the transition across the least direct gap doesn't describe the edge.", "The polarisations' onsets lie close together: their spread, from where one reaches 1 per μm to where all do, is 0.07 eV.", "Up to 11 eV, the mean ε₂, smoothed by 0.1 eV, has 5 peaks, of which the lowest in energy and the most prominent are 2.1 at 4.4 eV, 5.5 at 5.7 eV, 6.4 at 6.3 eV and 1.6 at 9.8 eV.", "The remaining notes are on the crystal's structure and ground state.", "The crystal's relaxation moved far from the starting structure.", "The crystal's relaxation began in space group R3 with 10 atoms in the primitive cell, and ended within 0.03 Å of the higher symmetry of space group R-3."]}, "run_times": {"this_property": ["HSE06 single point with band energies (10 atoms, 3×3×3 k-mesh, bands at 3 k-points): 31 s on 16 vCPUs (Intel Xeon).", "r²SCAN+rVV10 single point with independent-particle optics (10 atoms, 4×4×4 k-mesh, 103 bands, k·p interpolation between the k-points): 80 s on 4 vCPUs (Intel Xeon).", "r²SCAN+rVV10 single point with independent-particle optics (10 atoms, 4×4×4 k-mesh, 1 k-point for the optics, 28 empty bands): 47 s on 4 vCPUs (Intel Xeon).", "Together these used 17 vCPU-minutes."]}}